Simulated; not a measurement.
{"formula": "Nb5Ga2Sn", "space_group": "Fmmm", "property": "Bader charges", "method": {"name": "r²SCAN, with Bader's analysis of the density", "program": "our DFT code", "known_error": "In our tests on over 100 crystals, our DFT code's and VASP's mean charges of an element differed by 0.01 e in the median, and by about 0.3 e at most, in perchlorates, where our DFT code's match a calculation with all the electrons."}, "notes": ["Sites are numbered by element in the order of the structure's list, and are given only where an element's atoms differ by 0.05 e or more.", "A Bader charge is not an oxidation state: in a salt it's usually smaller, and in an alloy it also counts how the atoms share the space.", "Our own script averages the atoms' charges, and gives any maximum of the density on a bond between two like atoms of a non-metal or metalloid to those atoms.", "Electrons between the atoms, as in an electride, count as an atom's unless the density has a maximum there.", "The values leave out spin–orbit coupling."], "structure": {"cell": {"a": 5.11, "b": 14.772, "c": 14.915}, "sites": [["Nb", "8g", 0.2435, 0, 0], ["Nb", "16m", 0, 0.1066, 0.1711], ["Nb", "16m", 0, 0.1823, 0.3986], ["Ga", "8f", 0.25, 0.25, 0.25], ["Ga", "8h", 0, 0.1651, 0], ["Sn", "8i", 0, 0, 0.3304]], "relaxed_in": "r²SCAN", "starting_structure": "a calculated one, made by putting other elements into a structure from the Materials Project or the Crystallography Open Database and relaxing it with the learned potential PET-OMat"}, "values": {"mean_charges_e": {"Nb": 0.58, "Ga": -0.95, "Sn": -0.99}, "charges_of_unlike_sites_e": {"Nb1": 0.44, "Nb2": 0.59, "Nb3": 0.64, "Ga1": -0.91, "Ga2": -0.99}, "mean_basin_volumes_Å3": {"Nb": 16.8, "Ga": 17.2, "Sn": 22.6}}, "ground_state": {"method": "r²SCAN", "program": "our DFT code", "energy_above_hull_meV_per_atom": 8, "magnetic_order": "none"}, "run_times": {"this_property": ["Our DFT code, r²SCAN single point with Bader charges (16 atoms, 320 k-points): 26 s on 16 vCPUs (AMD EPYC)."]}}